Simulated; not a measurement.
{"formula": "SrY2Si3O10", "space_group": "P-1", "property": "point defect", "of": {"defect": "Sr vacancy"}, "method": {"name": "DD-RSH-CAM supercell at one k-point, with the atoms held where r²SCAN left them after a search in PBEsol, and corrected for its size", "program": "VASP 6.6.1, with our DFT code for the band gap and the permittivities, and pydefect 0.10.1 for the correction"}, "notes": ["Charges from +2 to −2 were calculated, in a supercell of 64 atoms whose images lie 9.5 Å apart. There, at one mean-value k-point, away from Γ, VASP relaxed 49 defect structures with PBEsol, and then, with r²SCAN, the best at each charge that the defect held. A relaxation stops, often at its first step in the second functional, once it is predicted to gain under 4 meV more in the first or 8 meV in the second, and that gain is counted. One that runs out of steps may have up to 50 meV left. The size correction (after Kumagai and Oba) uses a static permittivity of 8.7 to 11.2 by axis.", "At a charge of 0 or above, the vacancy's holes can bond the anions around it in many ways. So further starting structures brought those anions together, or moved one towards the empty site. The most promising new structures, if any, were also relaxed in r²SCAN, and count where it finds them clearly lower. A still lower one isn't ruled out.", "Only the nearest neighbours are listed, so longer bonds may be left out.", "The remaining notes are on the crystal's structure and ground state.", "The gap in r²SCAN is typically 20 to 30% too narrow, by our tests."], "caution": "Some of these results are doubtful; see the notes after them.", "structure": {"cell": {"a": 6.763, "b": 6.901, "c": 9.281, "alpha": 72.31, "beta": 86.39, "gamma": 88.05}, "sites": [["Sr", "2i", 0.0977, 0.4057, 0.3179], ["Y", "2i", 0.3406, 0.237, 0.6903], ["Y", "2i", 0.3609, 0.7458, 0.9927], ["Si", "2i", 0.1651, 0.8583, 0.3319], ["Si", "2i", 0.1726, 0.2272, 0.0412], ["Si", "2i", 0.3791, 0.755, 0.6273], ["O", "2i", 0.0303, 0.2781, 0.618], ["O", "2i", 0.0329, 0.7088, 0.0371], ["O", "2i", 0.1153, 0.0855, 0.2195], ["O", "2i", 0.2397, 0.8859, 0.4883], ["O", "2i", 0.2698, 0.5445, 0.7169], ["O", "2i", 0.3184, 0.3994, 0.0656], ["O", "2i", 0.3226, 0.1029, 0.9546], ["O", "2i", 0.3308, 0.7427, 0.2506], ["O", "2i", 0.3862, 0.8945, 0.7404], ["O", "2i", 0.4116, 0.2929, 0.4482]], "relaxed_in": "r²SCAN", "starting_structure": "a measured one from the Crystallography Open Database"}, "values": {"host_band_gap_eV": 8.85, "stable_charges": null, "transition_levels": [{"charges": "+2/+1", "above_valence_band_eV": 2.33, "below_conduction_band_eV": 6.52}, {"charges": "+1/-2", "above_valence_band_eV": null, "below_conduction_band_eV": null}]}, "ground_state": {"method": "r²SCAN", "program": "our DFT code", "energy_above_hull_meV_per_atom": 0, "magnetic_order": "none"}, "notes_on_the_results": {"notes": ["VASP then ran DD-RSH-CAM on six of the defect's structures and on the perfect cell, with the atoms held. Those are the states that were stable in r²SCAN or might become so, and the hybrid hasn't tested any other charge. The valence-band top is the perfect cell's highest level, moved by r²SCAN's step from its k-point to the true top, and the gap of 8.9 eV is DD-RSH-CAM's by our DFT code. DD-RSH-CAM's share of exact exchange falls from 100% at short range to 33% at long range, which is the inverse of the crystal's electronic permittivity, and is half way between at 0.3 Å.", "The study in r²SCAN has these doubts. The closed shell at a charge of 0 came out unstable beside a stable open one, from whose structure it wasn't started. So a lower form or spin of it may have been missed, and its energy and levels aren't settled. By this method a hole also traps itself in the perfect crystal, by 1.02 eV, so no more than the rest of its depth binds it to the defect. The hybrid ran only on its structures, so a level beside a charge of 0 isn't settled here either.", "As the Fermi level rises through the gap, the defect's charge seems to go from +2 to +1, then −2. (+2/+1) lies 2.33 eV above the valence-band top and 6.52 eV below the conduction-band bottom. (+1/−2) isn't settled, and came out 2.75 eV above the valence-band top and 6.10 eV below the conduction-band bottom. It takes more than one electron at once (negative U), and there the charge 0 lies 0.77 eV higher and −1 lies 0.06 eV higher.", "Counting from the valence-band top, the study from r²SCAN's energies, in HSE06's gap of 6.8 eV, has (+2/+1) at 0.90 eV; (+1/−1) unsettled at 1.02 eV; (−1/−2) at 1.87 eV. That puts (+2/+1) 5.92 eV and (−1/−2) 4.95 eV below HSE06's conduction-band bottom. That study's energy at a charge of −1 isn't plain r²SCAN's, whose self-interaction tends to spread a carrier. The trapped hole's energy is taken from its orbital, as calculated in the same structure without that carrier. Not all of that study's levels are settled.", "At a charge of −2, its 8 nearest O (at first 2.49 to 2.85 Å away) move by up to 0.4 Å outwards. At a charge of +1, with one unpaired electron and 80% of the atoms' spin on one O, one O atom nearby moves 1.7 Å, and then has 1 O at 1.38 Å. At a charge of +2, one O atom nearby moves 1.9 Å, and then has 2 O at 1.46 Å.", "At a charge of +2, DD-RSH-CAM leaves a force of 2.5 eV/Å, net of any in the perfect cell, on an atom, so that state might gain up to some tenths of an eV by relaxing. With self-interaction taken out, the study in r²SCAN traps a hole 1.87 eV from the valence-band top, at a charge of −1. Methods can differ by half an eV or more on such a carrier, even on one structure.", "In the study in r²SCAN, the last hole at a charge of +2 is bound hardly more deeply, if at all, than one that traps itself in the perfect crystal, which gains 1.02 eV with its self-interaction avoided. So it may belong or pass to the host, and that charge may not be stable. In our tests on nine oxides of Zn, Cd or main-group metals, DD-RSH-CAM's gap was always wider than the measured one, by 0.7 eV on average. So this gap may be too wide, and levels may lie nearer one edge or both than is given."], "on_the_method": {"known_error": "This sort of defect wasn't checked systematically, but donors' levels deeper than 0.1 eV were 0.4 eV from measured ones on average, and anion vacancies' 0.2 eV."}}, "run_times": {"this_property": ["Our DFT code, r²SCAN DFPT permittivity and Born charges with their ground state (32 atoms, 24 k-points, further k-points of its own for the field's response): 33 s on 16 vCPUs (AMD EPYC).", "Our DFT code, RPA@r²SCAN dielectric matrix at one q-point with its ground state (32 atoms, 2 k-points, 1,718 empty bands, 150 eV screening cutoff): 70 s on 16 vCPUs (AMD EPYC).", "Our DFT code, DD-RSH-CAM single point (32 atoms, 18 k-points): 2.8 min on 16 vCPUs (AMD EPYC).", "Our DFT code, DD-RSH-CAM's screened stand-in single point with band energies (32 atoms, 18 k-points, bands at 1 k-point): 3.4 min on 16 vCPUs (AMD EPYC).", "Our DFT code, r²SCAN single point (32 atoms, 24 k-points): 6 s on 16 vCPUs (AMD EPYC).", "Our DFT code, HSE06 single point with band energies (32 atoms, 18 k-points, bands at 1 k-point): 2.8 min on 16 vCPUs (AMD EPYC).", "Our DFT code, r²SCAN single point with band energies (32 atoms, 54 k-points, bands at 4 k-points): 13 s on 16 vCPUs (Intel Xeon).", "Our DFT code, r²SCAN DFPT Γ-point phonons, permittivity and Born charges with their ground state (32 atoms, 24 k-points, further k-points of its own for the field's response): 86 s on 16 vCPUs (AMD EPYC).", "pydefect, finite-size charge corrections, 43 runs: 2 to 5 s each on 4 vCPUs, summing to 1.7 min.", "Its runs, timed or not, include those on the perfect crystal, and the semilocal search for the defect's structures."]}}